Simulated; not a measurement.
{"series": "Scattering at the faces of Mo (bcc), with about 8 N atoms on each nm², laid at random and annealed", "what_changes": "the face", "about": "These values are gathered from the members' own records, and the series may have further members that aren't given here. A pair of members is compared in the methods that have both. The methods disagree on it if two put it in opposite orders, each by more than any stated margin, and it's otherwise too close to tell if one is within that margin. Signs are counted likewise. A percentage is null where the mean size is within the margin. Agreement between methods doesn't show that they're right.", "quantities": [{"quantity": "drift_lost", "methods_and_checks": ["Plane-wave PAW DFT in the DFT code gave the probabilities with which the face reflects each Bloch state at the Fermi level of a half-infinite crystal into each other one. Boltzmann's equation then gave what that costs a current along the face, with the crystal's own band velocities and one mean free path for all states. Nothing is fitted. Structures were relaxed in r²SCAN (with rVV10 under a sheet), in cells about 1 nm wide, but for steps and ordered layers. A learned potential first relaxed any defects and roughness, and annealed or melted any cover that was laid at random, which may have ordered. All methods share those structures. Faces and their endings were chosen by their geometry, and not by their energies. drift_lost is 0 for a face that keeps every electron's velocity along it, and 1 for a diffuse one, and it passes 1 where electrons are turned back. One minus it is the specularity that gives a thick film the same resistivity under Fuchs' boundary condition on this crystal's own Fermi surface. That isn't the one that the free-electron formula would fit, nor the share that keeps its wavevector. The added resistivity times the thickness is for one such face on a film that is much thicker than the mean free path, and doesn't depend on that path. Both are means over the current's directions in the face, unless one is named. A point defect's cross-section is the rise in drift_lost over the flat bare face's, times the area for each defect. The atoms are frozen. Left out are roughness on scales beyond the cell, any conduction by surface states or by a covering layer itself, collisions while an electron lingers at the face, and a thin film's own quantised bands. This method missed its lab check. The main method differed from 14 measured rises in resistivity of thin single-crystal films, of 6 elemental metals, by a factor of 1.8 on average (all too low), with a guessed roughness or cover and the other face diffuse. In the one magnet it was over fourfold too low. It differed from 12 measured effects of covering or roughening a face by a factor of 2.0 on average, and on differences between one metal's covers did hardly better than predicting none. Nearly all of those measurements are from one laboratory. No compound has a firm check. Earlier calculations of scattering at faces missed too. For adsorbates in eight small cells, a cutoff of 570 eV, a thicker slab and a denser self-consistent mesh each moved drift_lost by at most 1.5%, four times the summed k-points by at most 3% (but one bare face's by 7%), and a deeper and finer relaxation by at most 6%. Cells 1.5 times as wide moved it by at most 3% for four rough faces and by +13% for an oxidised one, and raised four lone adsorbates' cross-sections by 0 to 23%. A smearing of 0.2 eV can itself change a face's reflections. Quantum wave packets, in tight-binding models fitted to DFT, were run on wide unrelaxed films 4 to 10 nm thick, with a lifetime of 15 fs. Their rise over the bulk's resistivity was the following multiple of this model's for the same finite film: 1.07 to 1.4 for rough Cu(111) and Cu(100), 1.4 to 1.6 for rough Rh(111), 1.6 to 2.4 for rough Mo(100), 0.8 to 0.9 for flat Cu(111), 1.2 to 1.3 for flat Rh(111), and 1.6 to 1.9 for flat Mo(100). On flat Cu(100) they gave a rise of 2 to 4%, where this model gives under 0.5%."], "members": [{"member": "Mo(110)", "note": "Its two samples' drift_lost differs by 0.06.", "r²SCAN": 0.711, "PBEsol": 0.74, "LAK": 0.7}, {"member": "Mo(100)", "note": "In this cell the flat bare face is reconstructed, with its outermost atoms 0.25 Å rms off the crystal's period. It may differ in another cell or when warm. Its two samples' drift_lost differs by 0.06.", "r²SCAN": 0.656, "PBEsol": 0.658, "LAK": 0.669}, {"member": "Mo(211)", "r²SCAN": 0.756, "PBEsol": 0.778, "LAK": 0.756}], "agreement": {"margin": 0.02, "all methods": {"on_each_member's_sign": {"agree": 3, "disagree": 0}, "on_each_pair's_order": {"agree": 3, "disagree": 0}}, "PBEsol against r²SCAN": {"on_each_member's_sign": {"agree": 3, "disagree": 0}, "on_each_pair's_order": {"agree": 3, "disagree": 0}, "mean_difference": 0.0177, "mean_absolute_difference_as_percent_of_the_mean_size": 2.5, "mean_absolute_difference_in_changes_between_members_as_percent_of_their_mean_size": 27.0}, "LAK against r²SCAN": {"on_each_member's_sign": {"agree": 3, "disagree": 0}, "on_each_pair's_order": {"agree": 3, "disagree": 0}, "mean_difference": 0.000667, "mean_absolute_difference_as_percent_of_the_mean_size": 1.1, "mean_absolute_difference_in_changes_between_members_as_percent_of_their_mean_size": 24.0}}}, {"quantity": "one face's added resistivity times the film's thickness, in µΩ cm nm", "methods_and_checks": ["Plane-wave PAW DFT in the DFT code gave the probabilities with which the face reflects each Bloch state at the Fermi level of a half-infinite crystal into each other one. Boltzmann's equation then gave what that costs a current along the face, with the crystal's own band velocities and one mean free path for all states. Nothing is fitted. Structures were relaxed in r²SCAN (with rVV10 under a sheet), in cells about 1 nm wide, but for steps and ordered layers. A learned potential first relaxed any defects and roughness, and annealed or melted any cover that was laid at random, which may have ordered. All methods share those structures. Faces and their endings were chosen by their geometry, and not by their energies. drift_lost is 0 for a face that keeps every electron's velocity along it, and 1 for a diffuse one, and it passes 1 where electrons are turned back. One minus it is the specularity that gives a thick film the same resistivity under Fuchs' boundary condition on this crystal's own Fermi surface. That isn't the one that the free-electron formula would fit, nor the share that keeps its wavevector. The added resistivity times the thickness is for one such face on a film that is much thicker than the mean free path, and doesn't depend on that path. Both are means over the current's directions in the face, unless one is named. A point defect's cross-section is the rise in drift_lost over the flat bare face's, times the area for each defect. The atoms are frozen. Left out are roughness on scales beyond the cell, any conduction by surface states or by a covering layer itself, collisions while an electron lingers at the face, and a thin film's own quantised bands. This method missed its lab check. The main method differed from 14 measured rises in resistivity of thin single-crystal films, of 6 elemental metals, by a factor of 1.8 on average (all too low), with a guessed roughness or cover and the other face diffuse. In the one magnet it was over fourfold too low. It differed from 12 measured effects of covering or roughening a face by a factor of 2.0 on average, and on differences between one metal's covers did hardly better than predicting none. Nearly all of those measurements are from one laboratory. No compound has a firm check. Earlier calculations of scattering at faces missed too. For adsorbates in eight small cells, a cutoff of 570 eV, a thicker slab and a denser self-consistent mesh each moved drift_lost by at most 1.5%, four times the summed k-points by at most 3% (but one bare face's by 7%), and a deeper and finer relaxation by at most 6%. Cells 1.5 times as wide moved it by at most 3% for four rough faces and by +13% for an oxidised one, and raised four lone adsorbates' cross-sections by 0 to 23%. A smearing of 0.2 eV can itself change a face's reflections. Quantum wave packets, in tight-binding models fitted to DFT, were run on wide unrelaxed films 4 to 10 nm thick, with a lifetime of 15 fs. Their rise over the bulk's resistivity was the following multiple of this model's for the same finite film: 1.07 to 1.4 for rough Cu(111) and Cu(100), 1.4 to 1.6 for rough Rh(111), 1.6 to 2.4 for rough Mo(100), 0.8 to 0.9 for flat Cu(111), 1.2 to 1.3 for flat Rh(111), and 1.6 to 1.9 for flat Mo(100). On flat Cu(100) they gave a rise of 2 to 4%, where this model gives under 0.5%."], "members": [{"member": "Mo(110)", "note": "Its two samples' drift_lost differs by 0.06.", "r²SCAN": 7.49, "PBEsol": 7.59, "LAK": 7.62}, {"member": "Mo(100)", "note": "In this cell the flat bare face is reconstructed, with its outermost atoms 0.25 Å rms off the crystal's period. It may differ in another cell or when warm. Its two samples' drift_lost differs by 0.06.", "r²SCAN": 8.39, "PBEsol": 8.07, "LAK": 9.0}, {"member": "Mo(211)", "r²SCAN": 8.68, "PBEsol": 8.67, "LAK": 8.97}], "agreement": {"margin": 0.3, "all methods": {"on_each_member's_sign": {"agree": 3, "disagree": 0}, "on_each_pair's_order": {"agree": 2, "disagree": 0, "too_close_to_tell": 1}}, "PBEsol against r²SCAN": {"on_each_member's_sign": {"agree": 3, "disagree": 0}, "on_each_pair's_order": {"agree": 2, "disagree": 0, "too_close_to_tell": 1}, "mean_difference": -0.0767, "mean_absolute_difference_as_percent_of_the_mean_size": 1.8, "mean_absolute_difference_in_changes_between_members_as_percent_of_their_mean_size": 35.3}, "LAK against r²SCAN": {"on_each_member's_sign": {"agree": 3, "disagree": 0}, "on_each_pair's_order": {"agree": 2, "disagree": 0, "too_close_to_tell": 1}, "mean_difference": 0.343, "mean_absolute_difference_as_percent_of_the_mean_size": 4.2, "mean_absolute_difference_in_changes_between_members_as_percent_of_their_mean_size": 40.3}}}]}